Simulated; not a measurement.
{"title": "On bare hexagonal La₂O₃(0001), TiF₄ converts the oxide: one La atom leaves with F ligands, and the rest of the reagent stays", "sort": "conversion", "process": "A model of a step in thermal atomic layer etching. Materials and reagents are varied systematically, so this pair needn't be a known or workable etch.", "surface": "bare hexagonal La₂O₃(0001). The reacting atom is one of the top La atoms, chosen for its low coordination. It starts with 6 O as neighbours.", "notation": "Each energy is that of its equation's right side less the left, so it's negative where energy is released. What isn't in square brackets is a gas.", "series": [{"series": "On oxides, TiF₄ converts the oxide: a metal atom leaves with F ligands, and the rest of the reagent stays", "what_changes": "the surface", "here": "bare hexagonal La₂O₃(0001)"}, {"series": "On bare hexagonal La₂O₃(0001), a reagent converts the oxide: one La atom leaves with F ligands, and the rest of the reagent stays", "what_changes": "the reagent", "here": "TiF₄"}], "method": {"slab": "The slab was cut from the bulk crystal, with 2 layers of five planes, of which the lowest is held. Its back is bare and relaxed. For this record DFT relaxed all but the 45 held atoms of the slab's 90 (La₃₆O₅₄), in a periodic cell of 11.79 by 11.79 Å at 120° (1.20 nm²) that is 30 Å high.", "dft": "Plane-wave PAW DFT in our DFT code, with a cutoff of 570 eV (around which the plane waves fade out), a 2×2 mesh of k-points shifted from Γ by 0.5 and 0.5 of a step, Gaussian smearing of 0.02 eV and a dipole correction. Each gas is one molecule in a box, at the same cutoff. Structures were converged on r²SCAN+rVV10's own forces, to 0.03 eV/Å unless a doubt says otherwise, by our optimiser, in which a learned potential only chooses the next point. Each energy is then a single point with a search for lower electronic states, magnetic ones included. The values in HSE06-D3(BJ), rev-vdW-DF2, RPBE and ωB97M-V are such single points on r²SCAN+rVV10's structures, and not those methods' own minima or saddles. RPBE has no dispersion term, so can put a state that dispersion binds, as it does a large adsorbed molecule, far too high.", "search": "Each changed surface was searched with the potential PET-MAD-S 1.6, learned from r²SCAN without spin, with D3(BJ) added, in 432 relaxations from random starts, short hot dynamics, ligands placed anew and hops of anions. Only forms in which every ligand is whole and bonded to some metal atom or the new centre, and no other metal atom has moved by over 1.6 Å, were counted. Those counts include a deeper search, from new starts and with more moves of anions, for the surface with 1 Ti in place of its La atom, and 1 F adsorbed. Molecules' shapes and spins were searched with the learned potential OrbMol-v2. DFT relaxed the lowest one or few of each, and its own lowest is given. A lower form may exist."}, "known_errors": ["This sort of step hasn't been checked against measurements on surfaces.", "A search with twice the effort and another seed led DFT to a form of one of the changed surfaces over 0.1 eV lower in 11 of 46 repeated cases (by up to 1.33 eV). Those repeats were made without any deeper search. On halides, slabs with 1.5 to 2.1 times the atoms changed 12 cases' energies by 0.076 eV on average (2.1% of their mean size), and by at most 0.22. VASP, on the same structures and where it found the same total moments, changed 26 cases' energies by 0.035 eV on average (1.3% of their mean size), and by at most 0.18. A finer k-mesh changed 24 cases' energies by 0.007 eV on average (0.2% of their mean size), and by at most 0.08.", "With two or more ligands on the atom, one search alone can miss a far lower form. ", "Molecules and crystals passed our check of the changes between like cases, against measured or tabulated enthalpies, which include the vibrations that these energies lack. r²SCAN+rVV10's mean errors, with their shares of the enthalpies' mean size, were 0.17 eV (5%) for 19 sublimations of halides, 0.10 eV (9%) for 13 gaseous dimers and adducts, 0.31 eV (33%) for 9 gas reactions that each exchange two to four F for Cl (half of it from InF₃ alone) and 0.33 eV (35%) for 4 reactions that form gaseous acetylacetonates. In the first two groups its values mostly lie above the enthalpies. On r²SCAN+rVV10's structures the four shares were 4, 8, 50 and 52% in HSE06-D3(BJ); 11, 10, 39 and 46% in rev-vdW-DF2; 43, 42, 41 and 53% in RPBE; 4, 5, 35 and 24% in ωB97M-V.", "Energies are electronic ones, extrapolated to no smearing, with no zero-point, thermal or entropy terms and no spin–orbit coupling. They hold for this slab and coverage, and the slab's size wasn't varied for this case.", "These are differences between minima. No barrier was calculated, nor any decomposition of the ligands, and each gas is the one written molecule, though some would condense or form larger ones.", "A conversion counts from the free reagent and the bare surface, so it includes the binding of all that stays. The merely adsorbed reagent may lie far lower, so a negative value doesn't show that the oxide is etched."], "values": [{"quantity": "energy of the conversion", "definition": "[the starting surface] + TiF₄ → [the surface with 1 Ti in place of its La atom, and 1 F adsorbed] + LaF₃", "eV": {"r²SCAN+rVV10": 0.24, "HSE06-D3(BJ)": 0.3, "rev-vdW-DF2": 0.25, "RPBE": -0.05, "ωB97M-V": 0.3}, "agreement": "The 4 methods with dispersion agree on the sign, and span 0.06 eV, or 25% of r²SCAN+rVV10's value. RPBE, without dispersion, has the opposite sign to r²SCAN+rVV10."}], "states": {"about": "All of these are r²SCAN+rVV10's, unless a key names another method. An atom's number is its place in the cell, and a bonded neighbour is any atom within about 1.3 times the sum of the covalent radii. A slab's gap and edges are those of the whole thin slab at its k-points, surface states and underside included, so they aren't the material's own. Those points omit Γ, so they can overstate even the slab's gap, and serve only to compare states. Where a molecule has no bound empty level, its LUMO is a state of its box. The dipole is the whole cell's, and is positive where its positive end is on top. Numbers differ from state to state. Positions are those of the reacting atom, its ligands and their bonded neighbours, or of the atoms around a vacancy, with the vacuum along +z.", "each": [{"state": "the starting surface", "formula": "La₃₆O₅₄", "bonded_neighbours_Å": {"La78": "O87 2.35, O90 2.35, O86 2.35, O69 2.72, O70 2.72, O72 2.72"}, "bonds_that_tie_it_to_the_surface_Å": {"La78": [2.35, 2.35, 2.35, 2.72, 2.72, 2.72]}, "bader_charges_e": {"La78": 2.09}, "gap_eV": {"r²SCAN+rVV10": 4.45, "HSE06-D3(BJ)": 5.39}, "band_edges_from_the_vacuum_eV": {"r²SCAN+rVV10": {"highest_filled": -5.74, "lowest_empty": -1.29}, "HSE06-D3(BJ)": {"highest_filled": -6.37, "lowest_empty": -0.98}}, "dipole_e_Å": 0.01, "positions_Å": "O69 0.00 6.80 14.16; O70 1.96 10.20 14.16; O72 3.92 6.80 14.16; La78 1.96 7.94 15.67; O86 1.96 5.67 16.27; O87 0.00 9.07 16.27; O90 3.92 9.07 16.27"}, {"state": "TiF₄", "formula": "TiF₄", "bonded_neighbours_Å": {"Ti1": "F4 1.75, F5 1.75, F3 1.75, F2 1.75"}, "bader_charges_e": {"Ti1": 2.42, "F5": -0.61}}, {"state": "the surface with 1 Ti in place of its La atom, and 1 F adsorbed", "formula": "La₃₅TiO₅₄F", "other_starts_relaxed_by_dft_lie_higher_by_eV": [0.13, 0.13, 0.28], "bonded_neighbours_Å": {"Ti90": "O86 1.83, O89 1.86, O85 1.86, O72 1.91"}, "bonds_that_tie_it_to_the_surface_Å": {"Ti90": [1.83, 1.86, 1.86, 1.91]}, "ligands'_bonds_to_metal_atoms_Å": ["F: F91–La75 2.38, F91–La76 2.39"], "bader_charges_e": {"Ti90": 2.2, "F91": -0.81}, "gap_eV": {"r²SCAN+rVV10": 3.74, "HSE06-D3(BJ)": 4.86}, "band_edges_from_the_vacuum_eV": {"r²SCAN+rVV10": {"highest_filled": -5.48, "lowest_empty": -1.74}, "HSE06-D3(BJ)": {"highest_filled": -6.13, "lowest_empty": -1.27}}, "dipole_e_Å": -0.05, "positions_Å": "O72 3.48 7.06 14.28; La75 -1.87 7.93 15.72; La76 0.05 11.27 15.72; O85 2.04 6.02 16.37; O86 0.78 8.62 15.37; O89 3.66 8.82 16.36; Ti90 2.35 7.71 15.66; F91 -1.18 9.75 17.09"}, {"state": "LaF₃", "formula": "LaF₃", "bonded_neighbours_Å": {"La1": "F2 2.10, F3 2.10, F4 2.10"}, "bader_charges_e": {"La1": 2.24, "F2": -0.75, "F3": -0.75, "F4": -0.75}, "homo_lumo_gap_eV": {"r²SCAN+rVV10": 6.68, "HSE06-D3(BJ)": 7.44}, "positions_Å": "La1 7.54 7.91 7.93; F2 6.81 6.42 6.63; F3 8.09 9.68 6.93; F4 8.99 7.22 9.28"}]}, "run_times": ["r²SCAN+rVV10 relaxation in our DFT code, with the learned potential PET-MAD choosing the steps, 5 runs (90 to 91 atoms): 78 to 221 s each on 16 vCPUs (AMD EPYC, Intel Xeon).", "r²SCAN+rVV10 single point in our DFT code, with a search for lower electronic states, 5 runs (90 to 91 atoms): 175 to 558 s each on 16 vCPUs (AMD EPYC, AMD EPYC 9755, Intel Xeon).", "search for low forms with the learned potential PET-MAD and D3(BJ), 4 runs (91 to 92 atoms): 1,295 to 3,362 s each on 16 vCPUs (AMD EPYC).", "search for low forms with the learned potential PET-MAD and D3(BJ) (90 atoms): 1,950 s on 32 vCPUs (AMD EPYC).", "rev-vdW-DF2 single point in our DFT code, with a search for lower electronic states, 2 runs (90 to 91 atoms): 117 to 180 s each on 16 vCPUs (AMD EPYC).", "RPBE single point in our DFT code, with a search for lower electronic states, 2 runs (90 to 91 atoms): 113 to 160 s each on 16 vCPUs (AMD EPYC).", "HSE06-D3(BJ) single point in our DFT code, with a search for lower electronic states (90 atoms): 36 s on one H200.", "ωB97M-V single point in our DFT code, with a search for lower electronic states (90 atoms): 90 s on one H200.", "search for a molecule's low forms with the learned potential OrbMol-v2, 2 runs (4 to 5 atoms): 13 to 17 s each on 8 vCPUs (AMD EPYC, Intel Xeon).", "r²SCAN+rVV10 relaxation of a molecule in our DFT code, with the learned potential OrbMol-v2 choosing the steps, 2 runs (4 to 5 atoms): 30 to 35 s each on 16 vCPUs (AMD EPYC).", "r²SCAN+rVV10 single point of a molecule in our DFT code, with a search for lower electronic states, 2 runs (4 to 5 atoms): 30 to 60 s each on 8 vCPUs (AMD EPYC).", "rev-vdW-DF2 single point of a molecule in our DFT code, with a search for lower electronic states, 2 runs (4 to 5 atoms): 22 to 32 s each on 8 vCPUs (AMD EPYC).", "RPBE single point of a molecule in our DFT code, with a search for lower electronic states, 2 runs (4 to 5 atoms): 13 to 19 s each on 8 vCPUs (AMD EPYC).", "HSE06-D3(BJ) single point of a molecule in our DFT code, with a search for lower electronic states (5 atoms): 11 s on one H200.", "ωB97M-V single point of a molecule in our DFT code, with a search for lower electronic states (5 atoms): 10 s on one H200.", "a run of our DFT code that needed more memory, 2 runs (91 atoms): 302 to 1,680 s each on 16 vCPUs (AMD EPYC).", "HSE06-D3(BJ) single point in our DFT code, with a search for lower electronic states (91 atoms): 27 s on one H100.", "ωB97M-V single point in our DFT code, with a search for lower electronic states (91 atoms): 92 s on one H100.", "HSE06-D3(BJ) single point of a molecule in our DFT code, with a search for lower electronic states (4 atoms): 27 s on 8 vCPUs (AMD EPYC).", "ωB97M-V single point of a molecule in our DFT code, with a search for lower electronic states (4 atoms): 84 s on 8 vCPUs (AMD EPYC)."]}